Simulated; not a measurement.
{"formula": "ScAl7N8", "space_group": "Cm", "property": "a dopant's or impurity's charge states, levels and formation energy", "of": {"defect": "interstitial Fe"}, "series": ["Guests between the atoms in ScAl7N8 (Cm)", "Fe between the atoms in different crystals"], "results": {"r²SCAN": {"method": {"name": "r²SCAN supercell at one k-point, searched from several starting structures in PBEsol, corrected for its size, and set against HSE06's band edges, with the energies of the states that are stable or nearly so from a larger supercell of 128 atoms", "program": "VASP 6.6.1 for the supercells and the alignment of the band edges, and our DFT code for the host's permittivities, gap in HSE06 and competing phases, with our own scripts for the search, the relaxations and the size correction", "known_error": "As it's run here, against 10 measured levels of interstitials (all in Si or Ge), this method was 0.08 eV off on average, or 7% of the gap (18% at worst), where guessing mid-gap is 27% off. Any that it didn't find in the gap (2) count as at its edge. That passed our mark. The tests of the method as it's run here weren't blind: the calculation, and our rules for which values count, were refined after results on those cases had been seen, though nothing was fitted to them. Formation energies were checked only for 8 interstitial 3d metals in Si, and were 0.43 eV (16%) from measured ones on average, and mostly too low.", "formation_energies": "They are VASP's, all shifted by under 0.01 eV, which is our DFT code's difference from it on single points at a charge of +1, each with its own elements. That is because VASP's PAW files here are lighter. At a charge of +3 the shifted energy still lies about 0.10 eV above our DFT code's."}, "values": {"host_band_gap_in_HSE06_eV": 5.35, "stable_charges": [3, 2, 1, 0, -1], "transition_levels": [{"charges": "+3/+2", "above_valence_band_eV": 0.96, "below_conduction_band_eV": 4.38}, {"charges": "+2/+1", "above_valence_band_eV": 2.65, "below_conduction_band_eV": 2.7}, {"charges": "+1/0", "above_valence_band_eV": 3.94, "below_conduction_band_eV": 1.4}, {"charges": "0/-1", "above_valence_band_eV": 4.81, "below_conduction_band_eV": 0.54}], "formation_energy_with_fermi_level_at_valence_band_top_eV": {"+4": -1.36, "+3": -1.67, "+2": -0.7, "+1": 1.94, "0": 5.89, "-1": 10.69, "-2": 16.19, "-3": 22.35}, "formation_energy_with_fermi_level_in_mid_gap_eV": 4.62, "growth_for_these_energies": {"favours_the_defect": "most", "chemical_potentials_from_elements_at_0_K_eV": {"Fe": 0.0}, "in_equilibrium_with": ["elemental Fe"]}, "unpaired_electrons": {"+3": 1, "+2": 0, "+1": 3, "0": 2, "-1": 1}, "capture_of_a_carrier": {"charge_before": 0, "captures": "hole", "zero_phonon_line_eV": 3.94, "relaxation_energy_eV": 1.12, "mean_phonon_energy_meV": null, "huang_rhys_factor": null, "classical_barrier_to_nonradiative_capture_eV": null, "emission_peak_if_radiative_eV": 2.83, "emission_width_at_300_K_eV": null}}, "bader_charges": {"method": "Bader's partition of r²SCAN's density in our DFT code, on VASP's structures and spins, in units of e. They are usually much smaller than formal charges.", "by_the_cell's_charge": {"+3": {"guest": 1.02, "nearest_neighbours": [{"element": "Al", "count": 3, "mean_charge": 2.49, "in_the_perfect_crystal": 2.5}, {"element": "N", "count": 6, "mean_charge": -2.19, "in_the_perfect_crystal": -2.39}]}, "+2": {"guest": 0.71, "nearest_neighbours": [{"element": "Al", "count": 3, "mean_charge": 2.49, "in_the_perfect_crystal": 2.5}, {"element": "N", "count": 6, "mean_charge": -2.25, "in_the_perfect_crystal": -2.39}]}, "+1": {"guest": 0.47, "nearest_neighbours": [{"element": "Al", "count": 5, "mean_charge": 2.49, "in_the_perfect_crystal": 2.5}, {"element": "N", "count": 5, "mean_charge": -2.35, "in_the_perfect_crystal": -2.43}]}, "0": {"guest": -0.19, "nearest_neighbours": [{"element": "Al", "count": 2, "mean_charge": 2.46, "in_the_perfect_crystal": 2.5}, {"element": "N", "count": 2, "mean_charge": -2.29, "in_the_perfect_crystal": -2.5}]}, "−1": {"guest": -0.63, "nearest_neighbours": [{"element": "Al", "count": 2, "mean_charge": 2.45, "in_the_perfect_crystal": 2.5}, {"element": "N", "count": 2, "mean_charge": -2.33, "in_the_perfect_crystal": -2.5}]}}}, "second_code": {"method": "Our DFT code repeated the stable states in r²SCAN as single points on VASP's structures and spins, with its own PAW files and its own energies of the elements. It then searched each for a lower electronic state, with the spin free and the atoms held. The structures, the band edges, any change in a larger supercell and any hydrogen-like estimate are taken from the first calculation, so those aren't checked.", "levels_above_valence_band": {"(+3/+2)": {"VASP_eV": 0.96, "dft_eV": 1.04, "difference_as_percent_of_the_gap": 1.5}, "(+2/+1)": {"VASP_eV": 2.65, "dft_eV": 2.67, "difference_as_percent_of_the_gap": 0.5}, "(+1/0)": {"VASP_eV": 3.94, "dft_eV": 3.92, "difference_as_percent_of_the_gap": -0.4}, "(0/−1)": {"VASP_eV": 4.81, "dft_eV": 4.84, "difference_as_percent_of_the_gap": 0.6}}, "formation_energy_from_the_elements_in_mid_gap": {"VASP_eV": 4.61, "dft_eV": 4.62, "difference_as_percent": 0.1}, "search_by_charge": {"+3": "It found no state more than 0.05 eV lower.", "+2": "It found no state more than 0.05 eV lower.", "+1": "It found no state more than 0.05 eV lower.", "0": "It found no state more than 0.05 eV lower.", "−1": "It found no state more than 0.05 eV lower."}}, "g0w0": {"method": "Our DFT code ran G₀W₀ from r²SCAN, without spin–orbit coupling, on the host's own cell, with a k-mesh of 3×3×3, and on the defect's closed shells, with the supercell's 64 sites and one k-point. A closed shell's quasiparticle gives the level with the atoms held, and our own code corrects that for the cell's size, taking its charge as a point. VASP's energy of the relaxation that follows is added where an electron leaves, and subtracted where one arrives. A level that takes several electrons at once is the mean of its steps. These levels weren't converged in the cell's size or checked against measurements, and a d or f level can depend strongly on the functional from which G₀W₀ starts.", "host's_gap_eV": 5.98, "levels": {"(+3/+2)": {"r²SCAN's_level_as_percent_of_HSE06's_gap": 18, "G₀W₀'s_level_above_its_valence_band_eV": 1.12, "as_percent_of_its_gap": 19, "steps": [{"from_charge": 2, "to_charge": 3, "G₀W₀'s_level_with_the_atoms_held_eV": 0.59, "r²SCAN's_relaxation_energy_in_the_first_supercell_eV": 0.49, "change_in_a_larger_supercell_eV": 0.03}]}}}}, "HSE06": {"method": {"name": "HSE06 supercell at one k-point, with the atoms relaxed from where r²SCAN left them after a search in PBEsol, and also from where the other hybrid did, and corrected for its size, with r²SCAN's changes of energy in a larger supercell of 128 atoms", "program": "Our DFT code, after the semilocal runs in VASP 6.6.1, with our own scripts for the search, the relaxations and the size correction", "known_error": "As it's run here, against 9 measured levels of interstitials (all in Si or Ge), this method was 0.13 eV off on average, or 12% of the gap (28% at worst), where guessing mid-gap is 26% off. Any that it didn't find in the gap (2) count as at its edge. That missed our pass mark, since it lacked over a fifth of the levels. It gave no value for 1 more. The tests of the method as it's run here weren't blind: the calculation, and our rules for which values count, were refined after results on those cases had been seen, though nothing was fitted to them."}, "values": {"host_band_gap_eV": 5.35, "stable_charges": [3, 2, 1, 0, -1], "transition_levels": [{"charges": "+3/+2", "above_valence_band_eV": 0.79, "below_conduction_band_eV": 4.56}, {"charges": "+2/+1", "above_valence_band_eV": 2.31, "below_conduction_band_eV": 3.03}, {"charges": "+1/0", "above_valence_band_eV": 4.2, "below_conduction_band_eV": 1.15}, {"charges": "0/-1", "above_valence_band_eV": 5.1, "below_conduction_band_eV": 0.25}], "capture_of_a_carrier": {"charge_before": 0, "captures": "hole", "zero_phonon_line_eV": 4.2, "relaxation_energy_eV": 1.21, "mean_phonon_energy_meV": null, "huang_rhys_factor": null, "classical_barrier_to_nonradiative_capture_eV": null, "emission_peak_if_radiative_eV": 2.99, "emission_width_at_300_K_eV": null}}}, "DD-RSH-CAM": {"method": {"name": "DD-RSH-CAM supercell at one k-point, with the atoms relaxed from where r²SCAN left them after a search in PBEsol, and corrected for its size, with r²SCAN's changes of energy in a larger supercell of 128 atoms", "program": "Our DFT code, after the semilocal runs in VASP 6.6.1, with our own scripts for the search, the relaxations and the size correction", "known_error": "As it's run here, against 9 measured levels of interstitials (all in Si or Ge), this method was 0.23 eV off on average, or 20% of the gap (54% at worst), and mostly too high, where guessing mid-gap is 26% off. Any that it didn't find in the gap (2) count as at its edge. That missed our pass mark, since it lacked over a fifth of the levels. It gave no value for 1 more. The tests of the method as it's run here weren't blind: the calculation, and our rules for which values count, were refined after results on those cases had been seen, though nothing was fitted to them."}, "values": {"stable_charges": null, "transition_levels": null}}}, "agreement": "The functionals r²SCAN and HSE06 agree that this defect can turn positive (a donor level) or negative (an acceptor level), and that it is stable at a charge of +3, +2, +1, 0 and −1. A level counts here however deep it is, and needn't dope the crystal. The defect has no settled list of charges in DD-RSH-CAM. Of the levels that can be compared, (+2/+1) differs most: r²SCAN and HSE06 put it 50% and 43% of the way up their gaps, and differ by 7% of the gap. Levels that aren't settled in DD-RSH-CAM are left out of this comparison, and may differ more. These results aren't independent: the hybrids start from r²SCAN's structures and spins, or from each other's, and try no other charge, and r²SCAN takes HSE06's band edges.", "formation_energy_from_the_elements_in_mid_gap": {"about": "The guest comes from its element at 0 K, and any atom that it replaces returns to its own, so no compound limits their chemical potentials. The Fermi level is in the middle of HSE06's gap, and each method has its own lowest charge there. The elements have r²SCAN's structures and magnetic orders in each method, but for weak moments and moves worth under 0.05 eV, and any change that r²SCAN found in a larger supercell is added in each. Unless it's noted otherwise, the r²SCAN and rev-vdW-DF2 values are VASP's, shifted by our DFT code's difference from it on single points in r²SCAN. The HSE06 value comes from the same code and supercells as its levels, with no dispersion forces. The rev-vdW-DF2 value comes from single points in VASP on r²SCAN's structures and spins, at each charge within 0.5 eV of the lowest in r²SCAN. HSE06's and rev-vdW-DF2's formation energies haven't been checked against measurements. The charge in mid-gap is +1 in r²SCAN, +1 in HSE06, +2 in rev-vdW-DF2. HSE06's value rests on elemental Fe, and a hybrid is poorly suited to a magnetic metal.", "r²SCAN": {"program": "VASP, shifted towards our DFT code", "charge": 1, "energy_eV": 4.62}, "HSE06": {"program": "our DFT code", "charge": 1, "energy_eV": 3.96, "by_charge_with_fermi_level_at_valence_band_top_eV": {"+3": -1.81, "+2": -1.02, "+1": 1.29, "0": 5.49, "−1": 10.59}}, "rev-vdW-DF2": {"program": "VASP, shifted towards our DFT code", "charge": 2, "energy_eV": 4.57}, "agreement": {"on_the_sign": "they agree", "spread_eV": 0.66, "spread_as_percent_of_the_mean_size": 15}}, "explaining_quantities": {"about": "These are for the first supercell, and the charges that came out stable, except those whose energy is only an estimate. Each functional relaxes from the last one's structure, and stops once it's predicted to gain under 8 meV more (16 in r²SCAN, after its first step), so distances may be a few hundredths of an Å off its own minimum, or still the last one's. One k-point can split bonds that should be equal, by as much as 6% for a soft centre in a narrow gap, and so a splitting of that size doesn't show a real distortion. A guest's move off its site may be false too. Orbitals are Kohn–Sham ones at the supercell's one k-point, which misses the band edges, and count from that functional's own valence-band top with no correction for the cell's charge, so they aren't transition levels. The nearest atoms needn't all be bonded.", "host_band_edges_on_r²SCAN's_structure_with_the_mean_potentials_aligned": {"r²SCAN": {"valence_band_top_eV": 0.0, "conduction_band_bottom_eV": 4.67}, "HSE06": {"valence_band_top_eV": -0.62, "conduction_band_bottom_eV": 4.72}}, "host_static_permittivity_in_r²SCAN_principal_values": [8.4, 8.5, 10.1], "r²SCAN": {"moments_and_shares": "within VASP's atomic spheres", "by_charge": {"+3": {"nearest_atoms_Å": {"N": [1.92, 1.93, 1.93, 2.1, 2.2, 2.2], "Al": [2.23, 2.23, 2.26]}, "largest_move_of_a_host_atom_Å": 0.3, "the_cell's_moment_μB": 1, "moment_on_the_guest_μB": 0.97, "highest_filled_orbital": {"eV": 0.2, "percent_on_the_guest": 70}, "lowest_empty_orbital": {"eV": 1.59, "percent_on_the_guest": 88}}, "+2": {"nearest_atoms_Å": {"N": [1.99, 1.99, 1.99, 2.12, 2.2, 2.2], "Al": [2.19, 2.19, 2.2]}, "largest_move_of_a_host_atom_Å": 0.26, "the_cell's_moment_μB": 0, "highest_filled_orbital": {"eV": 1.2, "percent_on_the_guest": 86}, "lowest_empty_orbital": {"eV": 3.64, "percent_on_the_guest": 74}}, "+1": {"nearest_atoms_Å": {"N": [2.03, 2.26, 2.27, 2.29, 2.3], "Al": [2.32, 2.41, 2.41, 2.46, 2.46]}, "largest_move_of_a_host_atom_Å": 0.92, "the_cell's_moment_μB": 3, "moment_on_the_guest_μB": 2.72, "highest_filled_orbital": {"eV": 2.3, "percent_on_the_guest": 85}, "lowest_empty_orbital": {"eV": 3.88, "percent_on_the_guest": 81}}, "0": {"nearest_atoms_Å": {"N": [1.87, 1.87], "Al": [2.16, 2.25]}, "largest_move_of_a_host_atom_Å": 1.05, "the_cell's_moment_μB": 2, "moment_on_the_guest_μB": 1.96, "highest_filled_orbital": {"eV": 2.73, "percent_on_the_guest": 90}, "lowest_empty_orbital": {"eV": 4.33, "percent_on_the_guest": 75}}, "-1": {"nearest_atoms_Å": {"N": [1.89, 1.97], "Al": [2.15, 2.21]}, "largest_move_of_a_host_atom_Å": 0.95, "the_cell's_moment_μB": 1, "moment_on_the_guest_μB": 1.38, "highest_filled_orbital": {"eV": 3.43, "percent_on_the_guest": 78}, "lowest_empty_orbital": {"eV": 4.54, "percent_on_the_guest": 80}}}}, "HSE06": {"moments_and_shares": "Hirshfeld's and Voronoi's, in our DFT code", "by_charge": {"+3": {"nearest_atoms_Å": {"N": [1.92, 1.93, 1.93, 2.09, 2.18, 2.18], "Al": [2.24, 2.24, 2.26]}, "largest_move_of_a_host_atom_Å": 0.31, "the_cell's_moment_μB": 1, "moment_on_the_guest_μB": 0.98, "highest_filled_orbital": {"eV": -0.17, "percent_on_the_guest": 8}, "lowest_empty_orbital": {"eV": 3.25, "percent_on_the_guest": 73}}, "+2": {"nearest_atoms_Å": {"N": [1.99, 1.99, 1.99, 2.11, 2.18, 2.18], "Al": [2.2, 2.2, 2.21]}, "largest_move_of_a_host_atom_Å": 0.27, "the_cell's_moment_μB": 0, "highest_filled_orbital": {"eV": 0.49, "percent_on_the_guest": 67}, "lowest_empty_orbital": {"eV": 5.17, "percent_on_the_guest": 58}}, "+1": {"nearest_atoms_Å": {"N": [2.04, 2.27, 2.27, 2.28, 2.29], "Al": [2.34, 2.41, 2.41, 2.47, 2.47]}, "largest_move_of_a_host_atom_Å": 0.93, "the_cell's_moment_μB": 3, "moment_on_the_guest_μB": 2.68, "highest_filled_orbital": {"eV": 2.07, "percent_on_the_guest": 70}, "lowest_empty_orbital": {"eV": 5.36, "percent_on_the_guest": 34}}, "0": {"nearest_atoms_Å": {"N": [1.86, 1.87], "Al": [2.17, 2.24]}, "largest_move_of_a_host_atom_Å": 1.04, "the_cell's_moment_μB": 2, "moment_on_the_guest_μB": 1.95, "highest_filled_orbital": {"eV": 2.43, "percent_on_the_guest": 80}, "lowest_empty_orbital": {"eV": 5.48, "percent_on_the_guest": 19}}, "-1": {"nearest_atoms_Å": {"N": [1.88, 1.97], "Al": [2.15, 2.22]}, "largest_move_of_a_host_atom_Å": 0.93, "the_cell's_moment_μB": 1, "moment_on_the_guest_μB": 1.43, "highest_filled_orbital": {"eV": 3.57, "percent_on_the_guest": 59}, "lowest_empty_orbital": {"eV": 5.62, "percent_on_the_guest": 17}}}}}, "structure": {"host": {"relaxed_in": "r²SCAN", "relaxed_by": "our DFT code", "cell": {"a": 10.037, "b": 6.322, "c": 7.426, "beta": 132.42}, "sites": [["Sc", "2a", 0, 0, 0], ["Al", "2a", 0.0914, 0, 0.6677], ["Al", "2a", 0.5068, 0, 0.0055], ["Al", "2a", 0.5827, 0, 0.6645], ["Al", "4b", 0.2545, 0.253, 0.5017], ["Al", "4b", 0.3413, 0.2476, 0.1728], ["N", "2a", 0.2063, 0, 1.0004], ["N", "2a", 0.2828, 0, 0.6684], ["N", "2a", 0.7005, 0, 0.0034], ["N", "2a", 0.7621, 0, 0.6476], ["N", "4b", 0.0329, 0.2643, 0.1804], ["N", "4b", 0.4455, 0.2523, 0.5034]], "starting_structure": "an ordered model of a disordered alloy, made by putting other elements into a structure from the Materials Project or the Crystallography Open Database and relaxing it with the learned potential PET-OMat"}, "defect_in_r²SCAN": {"supercell_vectors_Å": [[-5.012, 6.322, 5.48], [5.012, 6.322, -5.48], [-5.026, 6.322, -5.484]], "the_16_nearest_atoms_from_the_guest_by_charge_Å": {"+3": [["N", 1.01, 0.0, 1.63], ["N", 1.05, -1.41, -0.81], ["N", 1.05, 1.41, -0.81], ["N", -1.19, 0.0, -1.73], ["N", -1.3, 1.54, 0.89], ["N", -1.3, -1.54, 0.89], ["Al", -0.93, 1.77, -1.0], ["Al", -0.93, -1.77, -1.0], ["Al", -0.99, 0.0, 2.03], ["Al", 1.81, -1.63, 0.95], ["Al", 1.81, 1.63, 0.95], ["Al", 1.83, 0.0, -1.89], ["Al", -0.69, 0.0, -3.66], ["Al", -0.71, 3.18, 1.83], ["Al", -0.71, -3.18, 1.83], ["Al", -3.28, 1.59, 0.91]], "+2": [["N", 1.07, 0.0, 1.68], ["N", 1.09, -1.44, -0.83], ["N", 1.1, 1.44, -0.83], ["N", -1.16, 0.0, -1.77], ["Al", -0.85, 1.75, -1.0], ["Al", -0.85, -1.75, -1.0], ["N", -1.28, 1.55, 0.89], ["N", -1.28, -1.55, 0.89], ["Al", -0.89, 0.0, 2.01], ["Al", 1.82, -1.61, 0.94], ["Al", 1.82, 1.61, 0.94], ["Al", 1.84, 0.0, -1.87], ["Al", -3.23, 1.59, 0.91], ["Al", -0.68, 3.17, 1.82], ["Al", -0.67, -3.17, 1.82], ["Al", -3.23, -1.59, 0.91]], "+1": [["N", 1.55, -0.01, -1.32], ["N", -1.67, 1.49, -0.3], ["N", -1.68, -1.51, -0.3], ["N", 0.96, 1.55, 1.38], ["N", 0.96, -1.57, 1.38], ["Al", -1.85, -0.01, -1.41], ["Al", -1.01, 1.62, 1.47], ["Al", -1.01, -1.63, 1.46], ["Al", 1.76, 1.66, -0.42], ["Al", 1.76, -1.67, -0.42], ["N", -1.59, -0.01, 2.22], ["Al", 1.63, -0.01, 2.33], ["Sc", -0.95, 3.1, -1.32], ["Sc", -0.96, -3.12, -1.32], ["Al", 1.61, -0.01, -3.19], ["N", 1.13, 3.15, -1.34]], "0": [["N", -1.55, -0.02, -1.05], ["N", 1.71, -0.02, 0.77], ["Al", -1.86, -0.03, 1.11], ["Al", 1.88, -0.02, -1.24], ["Al", -0.83, 1.6, -1.93], ["Al", -0.83, -1.64, -1.92], ["N", 1.13, 1.59, -1.99], ["N", 1.13, -1.63, -2.0], ["Al", 1.79, 1.59, 1.76], ["Al", 1.79, -1.63, 1.75], ["N", -1.76, 1.57, 1.98], ["N", -1.76, -1.62, 1.98], ["Sc", -0.84, 2.96, 0.82], ["Sc", -0.84, -3.01, 0.82], ["N", 1.25, 3.12, 0.82], ["N", 1.25, -3.16, 0.82]], "-1": [["N", 1.7, -0.38, 0.75], ["N", -1.59, -0.36, -1.1], ["Al", -1.83, -0.39, 1.05], ["Al", 1.78, -0.43, -1.24], ["Al", -0.94, 1.29, -1.92], ["N", 1.05, 1.22, -2.0], ["Al", 1.69, 1.24, 1.72], ["Sc", -0.86, 2.49, 0.75], ["Al", -0.89, -1.95, -1.92], ["N", -1.85, 1.2, 1.99], ["N", 1.06, -2.02, -2.02], ["Al", 1.71, -1.96, 1.73], ["N", 1.24, 2.81, 0.8], ["N", -1.83, -1.98, 1.96], ["Al", 1.65, 2.77, -1.03], ["N", -1.64, 2.83, -1.13]]}}}, "notes": {"on all the methods": ["Charges from +4 to −4 were calculated, in a supercell of 64 atoms whose images lie 9.8 Å apart. There, at one mean-value k-point, away from Γ, VASP relaxed 253 defect structures with PBEsol, and then, with r²SCAN, the best at each charge that the defect held. A relaxation stops, often at its first step in the second functional, once it is predicted to gain under 4 meV more in the first or 8 meV in the second (16 after its first step), and that gain is counted. One that runs out of steps may have up to 50 meV left. The size correction (after Kumagai and Oba) uses a static permittivity of 8.4 to 10.1 by axis. Of the structures in PBEsol, 96 began from random places, at charges of +4, +3, +2, +1, 0, −1, −2 and −3. Where PBEsol left other forms near the best there, the lowest few were relaxed in r²SCAN too. Last, 14 in PBEsol began from the best structure of a nearby charge, which led to a lower state at a charge of −1. That stage, with its finds carried to nearby charges, lowered the first supercell's own state by 0.65 eV at +1, 0.89 eV at 0, 0.62 eV at −1 and 0.58 eV at −2. Since the first supercell's size can decide between close structures, three more of them, at charges of 0 and −1, were relaxed in r²SCAN in a larger one too. No clearly lower state came of that.", "Only its likeliest places and some random ones were calculated, so a lower one may have been missed.", "A guest that takes a host atom's site, and leaves that atom between the others, can count as this defect too, but the search often misses such forms. The values aren't compared with those of the two as separate defects, which may cost less.", "Every value leaves out spin–orbit coupling, which in r²SCAN hardly changes the host's gap.", "The host was relaxed with its symmetry kept. On a coarser k-mesh that both codes took, VASP's gap with the supercell's PAW files differs from our DFT code's in HSE06 by −0.011 eV (−0.2%), and in DD-RSH-CAM by −0.051 eV (−0.8%). The conduction-band bottom is set by our DFT code's gap, so depths below it from VASP's cells would change by as much against VASP's own.", "DD-RSH-CAM's share of exact exchange comes from the electronic permittivity in r²SCAN, and wasn't made self-consistent. Fitted to the screening in the random-phase approximation on r²SCAN's bands, its inverse range is 1.42 Å⁻¹.", "The search can still miss a lower structure. In 91 settled defects of a random sample, twelve further random starting structures at each charge that they held lowered the least energy at some Fermi level by over 0.1 eV in 11, in r²SCAN's first supercell. The median of those falls was 0.4 eV (17% of the gap), and the largest 1.9 eV. Counting unstable charges too, 27 of 424 states fell by over 0.1 eV. This record's values include no such further random structures.", "To scale any error here, 0.1 eV is 1.9% of this crystal's gap in HSE06. The tests and other runs of ours that the methods' notes cite mostly used earlier builds of the programs."], "on r²SCAN": ["Aligned by the mean electrostatic potential, HSE06's valence-band top lies 0.62 eV below r²SCAN's, and its conduction-band bottom 0.05 eV above r²SCAN's, whose gap is 4.67 eV with the supercell's settings. Unless it is said below, a deep level stays put while those edges move, so its depth changes by that edge's shift.", "With r²SCAN, VASP also relaxed the states that are stable or nearly so in a larger supercell, of 128 atoms whose images lie 11.9 Å apart, and corrected them likewise. That changed their energies by −0.06 eV at +3, −0.03 eV at +2, +0.05 eV at +1, +0.33 eV at 0, +0.47 eV at −1 and +0.60 eV at −2. The results include those changes, while the structures are the first cell's. Any other charge takes the change of the nearest one that was repeated. Counting from the valence-band top, the first cell alone gave (+3/+2) at 0.94 eV; (+2/+1) at 2.57 eV; (+1/0) at 3.66 eV; (0/−1) at 4.66 eV. A still larger cell might move (+1/0) and (0/−1) by up to as much again, either way.", "At a charge of +2, it has 6 N at 1.99 to 2.20 Å and 3 Al at 2.19 Å. At a charge of +1, with three unpaired electrons and 92% of the atoms' spin on one Fe, it has 5 N at 2.03 to 2.30 Å and 5 Al at 2.32 to 2.46 Å, and one Al atom has moved 0.9 Å away from it. At a charge of +3, with one unpaired electron and 92% of the atoms' spin on one Fe, it has 6 N at 1.92 to 2.20 Å and 3 Al at 2.23 to 2.26 Å. At a charge of 0, with two unpaired electrons and 92% of the atoms' spin on one Fe, it has 2 N at 1.87 Å and 2 Al at 2.16 to 2.25 Å, and one Al atom has moved 1.1 Å away from it. At a charge of −1, with one unpaired electron and 84% of the atoms' spin on one Fe, it has 2 N at 1.89 to 1.97 Å and 2 Al at 2.15 to 2.21 Å, and one Al atom has moved 0.9 Å away from it.", "At a charge of 0 the defect can capture a hole from the valence-band top, which frees 3.94 eV. The atoms then rearrange, by 16.2 amu^½ Å in mass-weighted distance, and give 1.12 eV to phonons, so the emission peaks at 2.83 eV. That relaxation includes its change of +0.16 eV from the first supercell to the larger one in r²SCAN, since that cell changed the two charges' energies unequally. Of the first supercell's 0.96 eV, 0.29 eV is the correction for the cell's size, mostly for the ions' polarisation beyond it. The motion and its forces are only those within the cell. An atom moves by 1.5 Å or more, even to the nearest copy of the final structure. Any error in HSE06's gap passes into these energies. So this capture's relaxation probably includes a step from one well to another, which one pair of parabolas doesn't describe, and no phonon energy, Huang–Rhys factor, barrier or width is given. This isn't the light of a transition within Fe's own d or f shells, which wasn't calculated. The hole is taken from its band's edge, though by this method it first traps itself in this crystal, by 0.40 eV, which would lower the zero-phonon line by as much. In our tests of an earlier version of this method in GaN, emission peaks were 0.15 to 0.9 eV too low, or 4 to 26% of its gap.", "Where Fe has a partly filled d or f shell, its levels are less sure, since r²SCAN misplaces such a shell.", "With the Fermi level at the valence-band top, the formation energy is 28.30 eV at a charge of −4. By these runs that charge is never stable, and in a larger cell the defect may not keep it.", "With the Fermi level less than 0.56 eV above the valence-band top its energy is below zero, so it would form until it had pushed the Fermi level back.", "The size correction reaches 4.4 eV in the first supercell, so the energy at a charge of +4 and +3 is less sure. HSE06 often makes so wide a gap too narrow, by a few tenths of an eV or, in the widest, by over 2 eV, so levels may lie further from one edge or both than is given, and one just inside the true gap may be missed. The edges' error also passes into the formation energies of charged states, and of those with a shallow or localised carrier.", "The chemical potentials rest on energies at 0 K in r²SCAN, by our DFT code, of the elements, the host and any competing phases, each relaxed within its symmetry and searched for lower magnetic states in small cells. Those phases were picked from lists of known and predicted crystals by earlier calculations and learned potentials' estimates, so one may have been missed. Unmeasured cells that seem to be only the host with a little of the guest weren't counted.", "Only the nearest neighbours are listed, so longer bonds may be left out."], "on HSE06": ["Our DFT code then relaxed the perfect cell and 15 of the defect's structures in HSE06, on the same lattice. The perfect cell's atoms moved by up to 0.01 Å, which gained 0.01 eV, and the defect's structures were given the same moves beforehand. The valence-band top and the gap of 5.35 eV are HSE06's by our DFT code for the crystal's own cell, whose atoms were relaxed likewise, but on a k-mesh and with its symmetry kept. That hardly changed the gap.", "At each structure's end our DFT code searched for a lower electronic state, with the net spin free. The atoms were held in that search, so it can miss a state that is lower only once they have moved. At a charge of −2 the state that counts is that search's, with opposed moments and no net spin, and lies 0.07 eV below the state with two unpaired electrons from which the search began, which is part of its gain on relaxing.", "At a charge of +4 the defect was also relaxed from the structure and spin that it has in DD-RSH-CAM, which gave no clearly lower state that it holds tightly. At a charge of +3 the defect was also relaxed from the structure and spin that it has in DD-RSH-CAM, which gave no clearly lower state that it holds tightly. At a charge of +2 the defect was also relaxed from the structure and spin that it has in DD-RSH-CAM, which gave no clearly lower state that it holds tightly. At a charge of −1 the defect was also relaxed from the structure and spin that it has in DD-RSH-CAM, which gave no clearly lower state that it holds tightly. At a charge of −2 the defect was also relaxed from the structure and spin that it has in DD-RSH-CAM, which gave no clearly lower state that it holds tightly.", "With r²SCAN, VASP also relaxed the states that are stable or nearly so in a larger supercell, of 128 atoms whose images lie 11.9 Å apart, and corrected them likewise. That changed their energies by −0.06 eV at +3, −0.03 eV at +2, +0.05 eV at +1, +0.33 eV at 0, +0.47 eV at −1 and +0.60 eV at −2. HSE06 wasn't run in that cell, and its energies at those charges are given the same changes. A still larger cell might move a level by up to as much again, either way. Any other charge takes the change of the nearest one that was repeated.", "As the Fermi level rises through the gap, the defect's charge goes from +3 to +2, then +1, then 0, then −1. (+3/+2) lies 0.79 eV above the valence-band top and 4.56 eV below the conduction-band bottom. (+2/+1) lies 2.31 eV above the valence-band top and 3.03 eV below the conduction-band bottom. (+1/0) lies 4.20 eV above the valence-band top and 1.15 eV below the conduction-band bottom. (0/−1) lies 5.10 eV above the valence-band top and 0.25 eV below the conduction-band bottom.", "Counting from the valence-band top, the study from r²SCAN's energies, in the same gap, has (+3/+2) at 0.96 eV; (+2/+1) at 2.65 eV; (+1/0) at 3.94 eV; (0/−1) at 4.81 eV.", "At a charge of +2, it has 6 N at 1.99 to 2.18 Å and 3 Al at 2.20 Å. At a charge of +3, with one unpaired electron and 91% of the atoms' spin on one Fe, it has 6 N at 1.92 to 2.18 Å and 3 Al at 2.25 Å. At a charge of +1, with three unpaired electrons and 89% of the atoms' spin on one Fe, it has 5 N at 2.04 to 2.29 Å and 5 Al at 2.34 to 2.47 Å, and one Al atom has moved 0.9 Å away from it. At a charge of 0, with two unpaired electrons and 88% of the atoms' spin on one Fe, it has 2 N at 1.86 Å and 2 Al at 2.17 to 2.24 Å, and one Al atom has moved 1.0 Å away from it. At a charge of −1, with one unpaired electron and 74% of the atoms' spin on one Fe, it has 2 N at 1.88 to 1.97 Å and 2 Al at 2.15 to 2.22 Å, and one Al atom has moved 0.9 Å away from it.", "The defect's own relaxation in HSE06 gained 0.04 eV at +4, 0.02 eV at +3, 0.01 eV at +2, 0.01 eV at +1, 0.01 eV at 0, 0.02 eV at −1, 0.08 eV at −2, 0.02 eV at −3 and 0.03 eV at −4.", "At a charge of 0 the defect can capture a hole from the valence-band top, which frees 4.20 eV. The atoms then rearrange, by 16.4 amu^½ Å in mass-weighted distance, and give 1.21 eV to phonons, so the emission peaks at 2.99 eV. That relaxation includes its change of +0.16 eV from the first supercell to the larger one in r²SCAN, since that cell changed the two charges' energies unequally. Of the first supercell's 1.05 eV, 0.30 eV is the correction for the cell's size, mostly for the ions' polarisation beyond it. The motion and its forces are only those within the cell. An atom moves by 1.5 Å or more, even to the nearest copy of the final structure. Any error in HSE06's gap passes into these energies. So this capture's relaxation probably includes a step from one well to another, which one pair of parabolas doesn't describe, and no phonon energy, Huang–Rhys factor, barrier or width is given. This isn't the light of a transition within Fe's own d or f shells, which wasn't calculated. This hybrid's light, as it's calculated here, wasn't checked against measurement.", "Where Fe has a partly filled d or f shell, its levels are less sure, since its starting structures and spins come from semilocal functionals, and a hybrid too can misplace such a shell.", "HSE06 often makes so wide a gap too narrow, by a few tenths of an eV or, in the widest, by over 2 eV, so levels may lie further from one edge or both than is given, and one just inside the true gap may be missed.", "Only the nearest neighbours are listed, so longer bonds may be left out."], "on DD-RSH-CAM": ["Our DFT code then relaxed the perfect cell and ten of the defect's structures in DD-RSH-CAM, on the same lattice. The perfect cell's atoms moved by up to 0.01 Å, which gained 0.01 eV, and the defect's structures were given the same moves beforehand. The valence-band top and the gap of 6.00 eV are DD-RSH-CAM's by our DFT code for the crystal's own cell, whose atoms were relaxed likewise, but on a k-mesh and with its symmetry kept. That hardly changed the gap. DD-RSH-CAM's share of exact exchange falls from 100% at short range to 22% at long range, which is the inverse of the crystal's electronic permittivity, and is half way between at 0.3 Å.", "At each structure's end our DFT code searched for a lower electronic state, with the net spin free. The atoms were held in that search, so it can miss a state that is lower only once they have moved. At a charge of +4 the state that counts is that search's, with four unpaired electrons, and lies 0.82 eV below the state with two unpaired electrons from which the search began, which is part of its gain on relaxing. At a charge of +3 the state that counts is that search's, with five unpaired electrons, and lies 1.03 eV below the state with one unpaired electron from which the search began, which is part of its gain on relaxing. At a charge of +2 the state that counts is that search's, with four unpaired electrons, and lies 0.75 eV below the state with no net spin from which the search began, which is part of its gain on relaxing. At a charge of −2 the state that counts is that search's, with two unpaired electrons, and lies 1.50 eV below the state with no net spin from which the search began, which is part of its gain on relaxing. At a charge of −4 the state that counts is that search's, with opposed moments and no net spin, and lies 0.05 eV below the state with no net spin from which the search began, which is part of its gain on relaxing.", "With r²SCAN, VASP also relaxed the states that are stable or nearly so in a larger supercell, of 128 atoms whose images lie 11.9 Å apart, and corrected them likewise. That changed their energies by −0.06 eV at +3, −0.03 eV at +2, +0.05 eV at +1, +0.33 eV at 0, +0.47 eV at −1 and +0.60 eV at −2. DD-RSH-CAM wasn't run in that cell, and its energies at those charges are given the same changes. A still larger cell might move a level by up to as much again, either way. Any other charge takes the change of the nearest one that was repeated.", "Its levels in DD-RSH-CAM aren't settled, since not every run finished soundly.", "Counting from the valence-band top, the study from r²SCAN's energies, in HSE06's gap of 5.3 eV, has (+3/+2) at 0.96 eV; (+2/+1) at 2.65 eV; (+1/0) at 3.94 eV; (0/−1) at 4.81 eV. That puts (+3/+2) 4.38 eV, (+2/+1) 2.70 eV, (+1/0) 1.40 eV and (0/−1) 0.54 eV below HSE06's conduction-band bottom.", "These further numbers aren't settled. A state at a charge of −3 isn't counted, since our DFT code's search led to an electronic state 0.20 eV lower, for which there is no sound result. If it is counted, then by DD-RSH-CAM's own states, at +4, +3, +2, +1, 0, −1, −2, −3 and −4, (+3/+2) lies 1.46 eV above the valence-band top, (+2/+1) lies 2.83 eV above the valence-band top, (+1/0) lies 0.51 eV below the conduction-band bottom, (0/−1) lies 0.38 eV below the conduction-band bottom, (−1/−2) lies 0.00 eV below the conduction-band bottom and the uncounted state at a charge of −3 misses being stable by 1.85 eV."]}, "run_times": ["HSE06 single point, with a search for lower states, in our DFT code, 2 runs (64 to 65 atoms): 113 to 348 s each on 8 vCPUs (AMD EPYC, Intel Xeon).", "HSE06 relaxation, with a search for lower states, in our DFT code, 17 runs (64 to 65 atoms): 65 to 1,710 s each on 8 vCPUs (AMD EPYC, Intel Xeon).", "HSE06 band edges of the host in our DFT code (16 atoms): 15 s on 16 vCPUs (AMD EPYC).", "HSE06 relaxation of the host's own cell in our DFT code (16 atoms): 73 s on 8 vCPUs (Intel Xeon).", "HSE06 band edges of the host in our DFT code (16 atoms): 43 s on 8 vCPUs (AMD EPYC).", "DD-RSH-CAM single point, with a search for lower states, in our DFT code (64 atoms): 198 s on 8 vCPUs (AMD EPYC).", "DD-RSH-CAM relaxation, with a search for lower states, in our DFT code, 12 runs (64 to 65 atoms): 95 to 5,839 s each on 8 vCPUs (AMD EPYC, Intel Xeon).", "DD-RSH-CAM band edges of the host in our DFT code (16 atoms): 23 s on 16 vCPUs (AMD EPYC).", "DD-RSH-CAM relaxation of the host's own cell in our DFT code (16 atoms): 127 s on 8 vCPUs (Intel Xeon).", "DD-RSH-CAM band edges of the host in our DFT code (16 atoms): 192 s on 8 vCPUs (Intel Xeon).", "HSE06 single point of a reference in our DFT code (1 atoms): 76 s on 8 vCPUs (AMD EPYC).", "r²SCAN single point, with a search for lower states, in our DFT code, 6 runs (64 to 65 atoms): 20 to 128 s each on 8 vCPUs (AMD EPYC, Intel Xeon).", "r²SCAN single point of a reference in our DFT code (1 atoms): 4 s on 8 vCPUs (AMD EPYC).", "G₀W₀ of the host in our DFT code (16 atoms): 19 s on 16 vCPUs (AMD EPYC).", "G₀W₀ of a doped supercell in our DFT code (65 atoms): 29 s on 16 vCPUs (AMD EPYC)."]}